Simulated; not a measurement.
{"formula": "Ba2Mg3AgSn4", "space_group": "P-4m2", "property": "optical response and colour of a metal", "method": {"name": "r²SCAN", "program": "dft", "known_error": "In our tests on 21 metals, its reflectance near 633 nm missed the measured one by 4 percentage points in the median, but by 19 to 28 in copper, TiN and AuAl₂, and in an earlier test by 38 in VN."}, "notes": ["The spectrum is that of independent particles, without local fields or spin–orbit coupling. The free electrons' damping isn't calculated, but taken as 0.1 eV. The transitions between bands are smeared by 0.1 eV, and their lifetimes, which would smooth peaks and dips, are left out.", "A reflectance is a flat surface's at normal incidence, and the colour is that of its mirror reflection in daylight. They and ε are means over polarisations. The film is free-standing and has that mean ε, and the sunlight is AM1.5G. The sphere is far smaller than the wavelength, and a value for a range is a mean over photon energy. The dip is the lowest clear local minimum from 390 to 750 nm, and its place is only rough.", "The lowest plasmon is taken as the first energy at which ε₁ rises through zero with an ε₂ under 2, or under 5 if that zero is sharp. The strongest peak of energy loss can lie far higher. Over 8 eV ε₁ often grazes zero, so the plasmon can be many eV wide, and another zero could have counted. Its energy hasn't been tested against measurement."], "values": {"unscreened_plasma_energy_of_free_electrons_eV": 3.36, "least_unscreened_plasma_energy_over_polarisations_eV": 1.98, "polarisation_of_plasmon_and_onset": "across c", "lowest_plasmon_eV": 11.05, "interband_onset_eV": null, "reflectance_percent": {"450 nm": 53, "550 nm": 46, "633 nm": 40, "650 nm": 40}, "permittivity_at_633_nm": {"ε1": 6.9, "ε2": 14}, "dip_in_reflectance": {"wavelength_nm": 690, "reflectance_percent": 40}, "interband_ε2": {"0.5 eV": 51, "0.75 eV": 21, "1 eV": 11, "1.25 eV": 6.4, "1.5 eV": 7.8, "2 eV": 14, "3 eV": 17, "5 eV": 4.8}, "colour_CIELAB": {"L*": 73, "a*": -2, "b*": -8, "C*": 8}, "sunlight_absorbed_by_an_opaque_piece_percent": 45, "daylight_through_a_10_nm_film_percent": 27, "width_of_hyperbolic_range_eV": 0.4, "absorption_of_a_small_sphere_in_water_um2_per_um3": {"400 to 700 nm": 13, "700 to 1350 nm": 9.2}, "mean_interband_ε2_from_800_to_2500_nm": 17}, "structure": {"cell": {"a": 4.861, "c": 12.105}, "sites": [["Ba", "2g", 0, 0.5, 0.2433], ["Mg", "1a", 0, 0, 0], ["Mg", "2g", 0, 0.5, 0.6371], ["Ag", "1b", 0.5, 0.5, 0], ["Sn", "1c", 0.5, 0.5, 0.5], ["Sn", "1d", 0, 0, 0.5], ["Sn", "2g", 0, 0.5, 0.87]], "relaxed_in": "r²SCAN", "starting_structure": "a calculated one from the Alexandria database"}, "ground_state": {"method": "r²SCAN", "program": "dft", "energy_above_hull_meV_per_atom": 52, "magnetic_order": "none"}, "notes_on_the_results": {"notes": ["The free electrons' plasma energy is 3.36 eV (3.9 across c and 2.0 along c). The plasmon is given for light polarised across c, where the crystal conducts best. That polarisation's ε₁ first rises through zero at 1.67 eV, but with an ε₂ of 7.5 that is too damped to count as a plasmon. The lowest zero that is sharp, or has little loss, is the plasmon at 11.05 eV.", "Up to 8 eV, the mean ε₂ of the transitions between bands has a local peak of 19 at 2.6 eV. For light polarised across c, the ε₂ of the transitions between bands is already over 1 at 0.3 eV, the lowest energy that is looked at, so no onset is given. A clear window, in which it stays under 1 just above the plasmon, is looked for only where the plasmon lies under 5 eV.", "At 633 nm, by axis, ε is 4.3 + 8.7i across c and 12 + 26i along c. Depending on the polarisation, it reflects 34% across c and 53% along c, a contrast of 19 points.", "Between 0.5 and 5 eV, a small sphere of it in water absorbs with its most prominent peak at 1.52 eV, where its cross-section for each volume is 18 μm² per μm³ and ε is −3.5 + 6.4i for the polarisation that absorbs most. By 5 eV that cross-section has risen further, to 112. The sphere's plasmon needs ε₁ near −3.5 and a small ε₂.", "From 1.04 eV to 1.44 eV the crystal is hyperbolic: ε₁ is negative for one polarisation and positive for another, and in both larger in size than ε₂. The loss matters least at 1.21 eV, where ε is −17 + 7.9i across c and 13 + 6.1i along c. Its lower end is set by the positive ε₁, and just beyond it ε is 6.8 + 6.8i along c. Its upper end is set by the negative ε₁, and just beyond it ε is −5.8 + 6.2i across c."]}, "run_times": {"this_property": ["r²SCAN single point with independent-particle optics (10 atoms, 200 k-points, 153 bands, k·p interpolation between the k-points): 1.8 min on 4 vCPUs (AMD EPYC)."]}}